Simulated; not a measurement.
{"formula": "SnVO(PO4)", "space_group": "P-1", "property": "surface energy and band edges", "of": {"face": "(0 0 1)", "terminations": ["O, with V at 0.18 Å beneath it as cut", "SnO, with SnO at 0.40 Å beneath it as cut"]}, "method": {"name": "r²SCAN+U (U = 1 eV on V) on a slab", "program": "dft"}, "notes": ["The cut breaks 8.7 Sn–O (2.39 to 2.60 Å) and 5.8 V–O (1.97 to 2.03 Å) bonds per nm², for the two new faces together.", "The slab's two sides differ, so its energy and stress are their means, and any pair of numbers is in the order of the terminations.", "With a U, the d or f electrons at a face may have several states, and no other was sought.", "The slab is bare and stoichiometric. A learned potential (PET-OMat) chose its cut.", "The values leave out spin–orbit coupling.", "The remaining notes are on the crystal's structure and ground state.", "In our tests on oxides, the gap in r²SCAN with a U missed measured ones by 0.5 eV on average, and was about as often too wide as too narrow.", "r²SCAN+U can choose the wrong magnetic order, or give one to a crystal that really has none."], "caution": "Some of these results are doubtful; see the notes after them.", "structure": {"cell": {"a": 5.267, "b": 6.579, "c": 6.87, "alpha": 112.88, "beta": 107.63, "gamma": 95.56}, "sites": [["Sn", "2i", 0.0995, 0.2778, 0.0305], ["V", "2i", 0.3411, 0.8646, 0.7407], ["P", "2i", 0.325, 0.3074, 0.6037], ["O", "2i", 0.0695, 0.2628, 0.3956], ["O", "2i", 0.2639, 0.1661, 0.726], ["O", "2i", 0.2779, 1.0028, 0.0379], ["O", "2i", 0.4075, 0.5637, 0.7708], ["O", "2i", 0.4352, 0.7572, 0.4696]], "relaxed_in": "r²SCAN+U (U = 1 eV on V)", "starting_structure": "a calculated one from the Materials Project", "slab": {"atoms": 48, "thickness_A": 17.6, "surface_cell": {"a": 5.27, "b": 6.58, "gamma": 95.6}}}, "values": {"mean_surface_energy_J_per_m2": null, "ionisation_energy_eV": null, "electron_affinity_eV": null}, "ground_state": {"method": "r²SCAN+U", "program": "dft", "energy_above_hull_meV_per_atom": 0, "magnetic_order": "antiferromagnetic"}, "notes_on_the_results": {"notes": ["As cut, the slab has an electric field inside, from a polar cut or from charge that passes between its sides, and it wasn't relaxed. Another termination of this face needn't have one. Such a field tilts a slab's levels, and makes its energy depend on its thickness. So its figures are unreliable, and none is given as a value."], "on_the_method": {"known_error": "None applies, since it gives no value."}}, "run_times": {"this_property": ["The learned potential PET-OMat, first guess at the structure, which DFT may not use (16 atoms): 11 s on 4 vCPUs (Intel Xeon).", "The learned potential PET-OMat, screening and relaxations of candidate slabs, 4 runs: from 1.9 min (at most 96 atoms, 1 face) to 7.3 min (at most 96 atoms, 15 faces) on 16 vCPUs (AMD EPYC), summing to 15 min.", "r²SCAN+U relaxation in a fixed cell, 14 runs (spin-polarised): from 24 s (16 atoms, 60 k-points, 6 steps) to 6.1 min (96 atoms, 8 k-points, cell with vacuum, 8 steps) on 16 vCPUs (AMD EPYC), summing to 32 min.", "r²SCAN+U single point, 24 runs (spin-polarised): from 12 s (16 atoms, 60 k-points) to 20 min (48 atoms, 99 k-points, cell with vacuum) on 16 vCPUs (AMD EPYC), summing to 59 min.", "r²SCAN+U single point (96 atoms, 55 k-points, spin-polarised, cell with vacuum): 17 min on 32 vCPUs (AMD EPYC).", "r²SCAN+U single point with band energies, 4 runs (spin-polarised, cell with vacuum): from 1.7 min (48 atoms, 16 k-points, bands at 29 k-points) to 6.7 min (96 atoms, 18 k-points, bands at 22 k-points) on 16 vCPUs (AMD EPYC), summing to 14 min.", "r²SCAN+U single point with band energies (16 atoms, 36 k-points, bands at 1 k-point, spin-polarised): 26 s on 4 vCPUs (AMD EPYC).", "HSE06 single point with band energies (16 atoms, 36 k-points, bands at 2 k-points, spin-polarised): 1.9 min on 16 vCPUs (AMD EPYC).", "HSE06 single point, 3 runs (spin-polarised, cell with vacuum): from 27 min (32 atoms, 6 k-points) to 57 min (48 atoms, 4 k-points) on 16 vCPUs (AMD EPYC), summing to 2.1 h.", "HSE06 single point (64 atoms, 8 k-points, spin-polarised, cell with vacuum): 2.5 h on 32 vCPUs (AMD EPYC).", "Together these used 157 vCPU-hours.", "These runs were for 6 cuts of its faces together."]}}